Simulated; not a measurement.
{"formula": "Sr2Zn2O2SeS", "space_group": "P3m1", "property": "spin–orbit splittings at the band edges", "method": {"name": "r²SCAN with spin–orbit coupling", "program": "dft", "known_error": "In our tests on 11 semiconductors with no atom heavier than tellurium, r²SCAN's split-off energies were typically 5% under the measured ones (in Carrier and Wei, arXiv:cond-mat/0403409), while its gaps are usually too narrow, and its spin splittings have had only one test against measurement (Sakano et al., arXiv:1205.3005)."}, "notes": ["The bands, and so the gap, were made self-consistent with spin–orbit coupling, with no atom moved.", "The remaining notes are on the crystal's structure and ground state.", "The gap in r²SCAN is typically 20 to 30% too narrow, by our tests."], "structure": {"cell": {"a": 3.968, "c": 11.684}, "sites": [["Sr", "1a", 0, 0, 0], ["Sr", "1b", "1/3", "2/3", 0.4887], ["Zn", "1c", "2/3", "1/3", 0.2643], ["Zn", "1c", "2/3", "1/3", 0.7754], ["O", "1c", "2/3", "1/3", 0.4257], ["O", "1c", "2/3", "1/3", 0.9369], ["Se", "1a", 0, 0, 0.6931], ["S", "1b", "1/3", "2/3", 0.1945]], "relaxed_in": "r²SCAN", "starting_structure": "a calculated one from the Open Quantum Materials Database"}, "values": {"r²SCAN_gap_without_the_coupling_eV": 2.54, "r²SCAN_gap_with_the_coupling_eV": 2.42, "valence_top_at": "Γ", "conduction_bottom_at": "Γ", "valence_spin_splitting_meV": 0, "valence_spin_splitting_coefficient_α_eV_Å": "under 0.05", "conduction_spin_splitting_meV": 0, "conduction_spin_splitting_coefficient_α_eV_Å": "under 0.05"}, "ground_state": {"method": "r²SCAN", "program": "dft", "energy_above_hull_meV_per_atom": 3, "magnetic_order": "none"}, "notes_on_the_results": {"notes": ["Without the coupling, neither edge is a threefold level that lies clear of the other bands, so no split-off energy is given.", "Spins at the valence edge: the band's two branches lie within 1 meV of each other. Near Γ they have no splitting that is linear in k, or one with a coefficient under 0.05 eV Å.", "Spins at the conduction edge: the band's two branches lie within 1 meV of each other. Near Γ they have no splitting that is linear in k, or one with a coefficient under 0.05 eV Å. The fit gives about 0.036, which is too small to be resolved here."]}, "run_times": {"this_property": ["r²SCAN+SOC single point with band energies (8 atoms, 72 k-points, with a search for the band edges over many further k-points): 15 s on 16 vCPUs (AMD EPYC)."]}}